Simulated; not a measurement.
{"formula": "MgZnSe2", "space_group": "P3m1", "property": "relaxed structure and formation energy", "method": {"name": "r²SCAN+rVV10", "program": "dft", "known_error": "On compounds with a large volume per atom in our tests, it missed measured formation enthalpies by 0.06 eV per atom and volumes by 1.7% on average. Its competing phases and elements may have used any of our builds. Put on one zero, their energies agreed within 0.13 meV per atom in nine of ten, but about one magnetic run in fifty ended in another state."}, "notes": ["A learned potential took the relaxation's first steps, and DFT finished it. No distortion of lower symmetry was looked for, except any that an order of spins or orbitals brings, so the crystal may be unstable against one.", "The hull is built from a list of measured and predicted phases of these elements, in the same method. Most of those were relaxed by a learned potential and then loosely by DFT, which in a few left the potential's cell as it was.", "A label such as Se1 counts that element's sites, in the structure's order.", "The formation energy is relative to hcp Mg, hcp Zn and trigonal Se.", "The gap in r²SCAN+rVV10 is typically 20 to 30% too narrow, by our tests."], "values": {"formation_energy_eV_per_atom": -1.118, "energy_above_hull_meV_per_atom": 33, "cohesive_energy_eV_per_atom": 3.34, "band_gap_eV": 2.24, "gap_is_direct": true, "least_direct_gap_eV": 2.24, "density_g_per_cm3": 4.24, "volume_Å3_per_atom": 24.24, "magnetic_order": "none", "dimensions_of_bonding": 3, "is_polar": true, "nearest_neighbours_Å": {"Zn–Se": 2.45, "Mg–Se": 2.52}, "neighbours": {"Mg": "4 Se (3 at 2.52 and 1 at 2.58 Å) [MgSe₄ tetrahedron]", "Zn": "4 Se (1 at 2.45 and 3 at 2.49 Å) [ZnSe₄ tetrahedron]", "Se1": "3 Zn at 2.49 Å and 1 Mg at 2.58 Å", "Se2": "1 Zn at 2.45 Å and 3 Mg at 2.52 Å"}, "lowest_mixture_of_other_formulas": [{"formula": "MgSe", "space_group": "Fm-3m", "share_of_atoms": 0.5, "formation_energy_eV_per_atom": -1.473, "structure_is_from": "the Materials Project"}, {"formula": "ZnSe", "space_group": "F-43m", "share_of_atoms": 0.5, "formation_energy_eV_per_atom": -0.828, "structure_is_from": "the Materials Project"}], "energy_above_that_mixture_meV_per_atom": 33}, "structure": {"cell": {"a": 4.086, "c": 6.706}, "sites": [["Mg", "1a", 0, 0, 0], ["Zn", "1b", "1/3", "2/3", 0.4989], ["Se", "1a", 0, 0, 0.6157], ["Se", "1b", "1/3", "2/3", 0.1341]], "relaxed_in": "r²SCAN+rVV10", "before_relaxation": {"source": "a calculated one from the Open Quantum Materials Database", "space_group": "P3m1", "cell": {"a": 4.143, "c": 6.771}, "sites": [["Mg", "1a", 0, 0, 0], ["Zn", "1b", "1/3", "2/3", 0.497], ["Se", "1a", 0, 0, 0.6151], ["Se", "1b", "1/3", "2/3", 0.1303]]}}, "notes_on_the_results": {"notes": ["Through its 4 Se, Mg shares corners with 6 Mg (Mg–Se–Mg 108°) and 6 Zn. Through its 4 Se, Zn shares corners with 6 Mg and 6 Zn (Zn–Se–Zn 111°).", "Another structure of this formula, one from Alexandria in space group Pna2_1, lies 9 meV per atom below the crystal. That structure has a formation energy of −1.127 eV per atom and 24.2 Å³ per atom, and is listed with 16 atoms in its primitive cell. On its own mesh of k-points, that structure's gap is 2.6 eV in r²SCAN+rVV10.", "No moments survive from a start with parallel spins.", "The band gap is direct, at Γ."]}, "run_times": {"relaxation_and_ground_state": ["The learned potential PET-MAD, first guess at the structure, which DFT may not use (4 atoms): 14 s on 4 vCPUs (AMD EPYC).", "r²SCAN+rVV10 single point, 2 runs (4 atoms): 6 s (144 k-points, spin-polarised) and 6 s (450 k-points) on 4 vCPUs (AMD EPYC).", "r²SCAN+rVV10 relaxation (4 atoms, 144 k-points, 5 steps): 6 s on 4 vCPUs (AMD EPYC).", "r²SCAN+rVV10 single point with band energies, 2 runs (4 atoms, 144 k-points): 4 s (bands at 4 k-points) and 8 s (bands at 82 k-points) on 4 vCPUs (AMD EPYC).", "Together these used 2.9 vCPU-minutes."]}}